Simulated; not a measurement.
{"formula": "Cs5AgBi2", "space_group": "R-3m", "property": "relaxed structure and formation energy", "method": {"name": "r²SCAN+rVV10", "program": "dft"}, "notes": ["A learned potential took the relaxation's first steps, and DFT finished it. No distortion of lower symmetry was looked for, except any that an order of spins or orbitals brings, so the crystal may be unstable against one.", "The values with spin–orbit coupling rest on a further run, with no atom moved. All the others leave it out.", "The hull is built from a list of measured and predicted phases of these elements, in the same method. Most of those were relaxed by a learned potential and then loosely by DFT, which in a few left the potential's cell as it was.", "In our tests the cohesive energies of 22 transition metals missed by 0.4 eV per atom on average, and a compound carries its elements' errors in proportion.", "Without spin–orbit coupling, which lowers free atoms of Tl, Pb, Bi and Po, the cohesive energy is too high.", "A label such as Cs1 counts that element's sites, in the structure's order.", "The formation energy is relative to bcc Cs, fcc Ag and rhombohedral Bi.", "Our list of phases has no other structure of this formula, so none was compared.", "With spin–orbit coupling a gap in r²SCAN+rVV10 is usually too narrow, so it needn't be nearer the real one than the gap without."], "caution": "Some of these results are doubtful; see the notes after them.", "values": {"formation_energy_eV_per_atom": -0.494, "energy_above_hull_meV_per_atom": 0, "cohesive_energy_eV_per_atom": 2.01, "band_gap_eV": 0.89, "gap_is_direct": false, "least_direct_gap_eV": 1.37, "density_g_per_cm3": 5.29, "volume_Å3_per_atom": 46.67, "magnetic_order": "none", "formation_energy_with_spin_orbit_eV_per_atom": -0.485, "band_gap_with_spin_orbit_eV": 0.7, "least_direct_gap_with_spin_orbit_eV": 1.05, "dimensions_of_bonding": 3, "is_polar": false, "nearest_neighbours_Å": {"Ag–Bi": 2.74, "Cs–Ag": 3.85, "Cs–Bi": 3.85, "Cs–Cs": 4.05}, "neighbours": {"Cs1": "8 Cs (6 at 4.05 and 2 at 4.24 Å) and 6 Bi at 4.43 Å", "Cs2": "3 Ag at 3.85 Å, 8 Cs at 4.13 to 4.63 Å and 3 Bi at 4.20 Å", "Cs3": "4 Bi (3 at 3.85 and 1 at 3.88 Å) and 7 Cs (3 at 4.05, 1 at 4.43 and 3 at 4.63 Å)", "Ag": "2 Bi at 2.74 Å (180° apart) and 6 Cs at 3.85 Å", "Bi": "1 Ag at 2.74 Å and 10 Cs at 3.85 to 4.43 Å [3 more Cs at 5.20 Å]"}, "lowest_mixture_of_other_formulas": [{"formula": "Cs3Bi", "space_group": "Fm-3m", "share_of_atoms": 0.5, "formation_energy_eV_per_atom": -0.538, "structure_is_from": "the Materials Project"}, {"formula": "Cs2AgBi", "space_group": "Cmcm", "share_of_atoms": 0.5, "formation_energy_eV_per_atom": -0.427, "structure_is_by_analogy": true}], "energy_above_that_mixture_meV_per_atom": -12}, "structure": {"cell": {"a": 6.504, "c": 30.578}, "sites": [["Cs", "3a", 0, 0, 0], ["Cs", "6c", 0, 0, 0.1385], ["Cs", "6c", 0, 0, 0.2836], ["Ag", "3b", 0, 0, 0.5], ["Bi", "6c", 0, 0, 0.4104]], "relaxed_in": "r²SCAN+rVV10", "before_relaxation": {"source": "a calculated one from the Alexandria database", "space_group": "R-3m", "cell": {"a": 6.671, "c": 31.505}, "sites": [["Cs", "3a", 0, 0, 0], ["Cs", "6c", 0, 0, 0.1352], ["Cs", "6c", 0, 0, 0.2832], ["Ag", "3b", 0, 0, 0.5], ["Bi", "6c", 0, 0, 0.4109]]}}, "notes_on_the_results": {"notes": ["The relaxed crystal is itself among the listed phases, one from Alexandria.", "No moments survive from a start with parallel spins.", "The band gap is indirect, from the zone-boundary point k = (0.5, 0, 0.5) to Γ. The least direct gap lies at Γ. Here k is in the reciprocal axes of the conventional cell.", "At its size, the gap in r²SCAN+rVV10 is typically 20 to 40% too narrow, by our tests, and can be under half the real one."], "on_the_method": {"known_error": "On compounds with a large volume per atom in our tests, it missed measured formation enthalpies by 0.06 eV per atom and volumes by 1.7% on average. Its competing phases and elements may have used any of our builds. Put on one zero, their energies agreed within 0.13 meV per atom in nine of ten, but about one magnetic run in fifty ended in another state."}}, "run_times": {"relaxation_and_ground_state": ["The learned potential PET-MAD, first guess at the structure, which DFT may not use (8 atoms): 11 s on 4 vCPUs (Intel Xeon).", "r²SCAN+rVV10 single point, 3 runs (8 atoms): from 10 s (32 k-points) to 17 s (36 k-points, spin-polarised) on 4 vCPUs (Intel Xeon), summing to 42 s.", "r²SCAN+rVV10 relaxation (8 atoms, 49 k-points, 6 steps): 24 s on 4 vCPUs (Intel Xeon).", "r²SCAN+rVV10 relaxation (8 atoms, 108 k-points, 2 steps): 9 s on 16 vCPUs (Intel Xeon).", "r²SCAN+rVV10 single point with band energies (8 atoms, 64 k-points, bands at 51 k-points): 5 s on 16 vCPUs (AMD EPYC).", "r²SCAN+rVV10 single point with band energies, 2 runs (8 atoms, 64 k-points): 12 s (bands at 19 k-points) and 14 s (bands at 11 k-points) on 4 vCPUs (Intel Xeon).", "r²SCAN+rVV10+SOC single point with band energies, 2 runs (8 atoms, 32 k-points): 7 s (with a search for the band edges over many further k-points) and 15 s (bands at 8 k-points) on 16 vCPUs.", "Together these used 16 vCPU-minutes."]}}